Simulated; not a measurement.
{"formula": "Eu3Al2As4", "space_group": "C2/c", "property": "magnetic moments under pressure", "method": {"name": "r²SCAN+rVV10, from cells of slightly less and more volume with the shape and atoms relaxed, at 0 K", "program": "dft", "known_error": "In our tests of r²SCAN on three strongly magnetic metals, the net moment's fall with pressure was within 12% of the measured one in two of them, but three times too small in YFe₂, and in 29 crystals whose d ln m/d ln V was 1 or more, another meta-GGA found no magnetic order in half, and typically differed by a factor of two in the rest."}, "notes": ["The remaining notes are on the crystal's structure and ground state.", "r²SCAN can make the volume of a compound of divalent Eu 5% too small."], "caution": "The crystal's structure or ground state is in some doubt; see the notes after the results.", "values": {"log_moment_slope_with_log_volume": 0.0, "hydrostatic_bulk_modulus_GPa": 52.6}, "structure": {"cell": {"a": 13.251, "b": 10.296, "c": 6.667, "beta": 90.59}, "sites": [["Eu", "4e", 0, 0.0983, 0.25], ["Eu", "8f", 0.1204, 0.3722, 0.9689], ["Al", "8f", 0.2049, 0.1243, 0.5849], ["As", "8f", 0.1131, 0.3267, 0.4749], ["As", "8f", 0.1569, 0.0857, 0.9339]], "relaxed_in": "r²SCAN+rVV10", "starting_structure": "a calculated one from the Materials Project"}, "ground_state": {"method": "r²SCAN+rVV10", "program": "dft", "energy_above_hull_meV_per_atom": 0, "magnetic_order": "ferromagnetic"}, "notes_on_the_results": {"notes": ["With 2% less and more volume (steps of 0.02 in ln V), and the shape and atoms relaxed, in the same magnetic order, the pressure changes by +1.09 and −1.01 GPa, which is a bulk modulus of 52.6 GPa. Each 1% of volume changes a by 0.28%, b by 0.27% and c by 0.46%, and the angles too.", "The integral of the spin density's size, which is 2.39 μB per atom, changes by 0.00% when squeezed and by 0.00% when stretched, so d ln m/d ln V is 0.00. The net moment doesn't change.", "The remaining notes are on the crystal's structure and ground state.", "r²SCAN puts europium's filled 4f states too high, which often closes a gap, and then makes its magnetic order unreliable. In that functional the crystal's electrons nearly fill whole bands, so the real one may well be a semiconductor.", "r²SCAN+rVV10 can choose the wrong magnetic order in a metal."]}, "run_times": {"this_property": ["r²SCAN+rVV10 relaxation in a fixed cell, 7 runs (18 atoms, 192 k-points, spin-polarised): from 53 s (1 step) to 2.7 min (4 steps) on 16 vCPUs, summing to 13 min."]}}